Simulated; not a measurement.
{"formula": "Hf2Mn3Fe", "space_group": "R-3m", "property": "pair of antisites", "of": {"defect": "Fe and Mn on each other's sites", "charge": 0}, "method": {"name": "r²SCAN supercell, relaxed in a fixed cell", "program": "dft", "known_error": "It wasn't checked against measurement; in our tests larger cells changed it by up to 0.52 eV, and may change it by more where the two atoms aren't neighbours or leave their sites."}, "notes": ["Two nearby atoms of unlike elements, from among Fe, Hf and Mn, were exchanged in an antiferromagnetic supercell of 48 atoms that repeats every 10.0 Å, and all atoms were relaxed in the fixed cell.", "The values leave out spin–orbit coupling.", "The remaining notes are on the crystal's structure and ground state.", "r²SCAN puts the magnetic metals Cr, Fe and Co too low in energy beside many of their compounds, so one that has been made can seem unstable, most of all where that element is among its competing phases.", "A non-collinear magnetic order, of which none was calculated, may be lower.", "r²SCAN can give a metal moments that are too large, or that the real one lacks, and can choose the wrong order."], "caution": "The crystal's structure or ground state is in some doubt; see the notes after the results.", "values": {"energy_to_exchange_two_nearby_atoms_eV": 0.04}, "structure": {"cell": {"a": 5.05, "c": 12.414}, "sites": [["Hf", "6c", 0, 0, 0.3742], ["Mn", "9d", 0.5, 0, 0.5], ["Fe", "3a", 0, 0, 0]], "relaxed_in": "r²SCAN", "starting_structure": "a calculated one from the Alexandria database"}, "ground_state": {"method": "r²SCAN", "program": "dft", "energy_above_hull_meV_per_atom": 72, "magnetic_order": "antiferromagnetic"}, "notes_on_the_results": {"notes": ["The cheapest pair is Fe–Mn (2.49 Å), whose exchange takes 0.04 eV.", "The mean distance to the atoms that were nearest to each site goes from 2.53 to 2.55 Å with Mn on Fe's site (5 Mn and 1 Fe) and from 2.52 to 2.51 Å with Fe on Mn's site (5 Mn and 1 Fe).", "The exchanged atoms' moments: Mn +3.0 μB, against +2.9 on its own site; Fe +2.3 μB, against −2.2 on its own site. Each is counted in a sphere whose size follows the atom's shortest bond, so part of a change can come from that. It has a net moment of 2.89 μB.", "A learned potential (PET-OMat) gave DFT its first guesses, and found no other low minimum by pushing the atoms around this pair, leaving aside any in which it goes back. Also relaxed: Fe–Mn (2.54 Å), 0.01 eV higher; Fe–Mn (2.56 Å), 0.03 eV higher. Further pairs were relaxed only with that potential, which puts Hf–Mn (2.92 Å), Hf–Mn (2.89 Å), Hf–Mn (2.94 Å) and 7 more higher, though it can misrank them.", "The remaining notes are on the crystal's structure and ground state.", "In its magnetic order, a distortion strains the crystal by up to 1.1% and shifts atoms by up to 0.09 Å, which is averaged out in the structure that is given."]}, "run_times": {"this_property": ["The learned potential PET-OMat, relaxations of a supercell with an antisite pair (48 atoms, 13 defect positions): 24 s on 16 vCPUs (AMD EPYC).", "r²SCAN relaxation in a fixed cell, 6 runs (48 atoms, 3×3×3 k-mesh, spin-polarised): from 2.3 min (5 steps) to 4.3 min (6 steps) on 16 vCPUs, summing to 19 min.", "r²SCAN single point, 10 runs (spin-polarised): from 1.8 min (12 atoms, 768 k-points) to 25 min (48 atoms, 192 k-points) on 16 vCPUs, summing to 58 min.", "r²SCAN single point (12 atoms, 108 k-points, spin-polarised): 56 s on 4 vCPUs (Intel Xeon).", "Together these used 21 vCPU-hours.", "Its runs, timed or not, include those on the perfect crystal."]}}